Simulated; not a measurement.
{"series": "A free film of a compound in the phase tetragonal (P4₂/nmc) with (100) faces, 10 layers of cations thick, at its crystal's own lattice, bare", "what_changes": "the compound", "about": "These values are gathered from the members' own records, and the series may have further members that aren't given here. A pair of members is compared in the methods that have both. The methods disagree on it if two put it in opposite orders, each by more than any stated margin, and it's otherwise too close to tell if one is within that margin. Signs are counted likewise. A percentage is null where the mean size is within the margin. Agreement between methods doesn't show that they're right.", "quantities": [{"quantity": "the mean surface energy of its two faces, in J/m²", "methods_and_checks": ["Single points, in VASP unless another code is named, on r²SCAN+rVV10 structures that the learned potential PET-MAD searched, at 0 K with static nuclei. One-shot HSE06 is HSE06's energy and levels on r²SCAN+rVV10's orbitals, without self-consistency. r²SCAN+rVV10's bare surface energies, as means over Wulff shapes, against 17 measured on oxides, nearly all by calorimetry on powders: 28% off on average (our mark is 25%), and 7 are too large in size; the changes between them are 79% off (mark 50%), and 37 of 49 go the right way. This missed our marks. The measurements disagree too: monoclinic ZrO2 has 3.45 J/m² by its heat of solution (Radha et al., 2009), and 1.93 by that of adsorbing water (Drazin and Castro, 2015). r²SCAN+rVV10's shifts of the outer atoms, against 18 from diffraction on TiO2, Al2O3, MgO and ZnO: 64% off on average (our mark is 40%), and 12 are too large in size; 16 of 18 have the right sign. This missed our marks. A search with twice the effort, from another seed, found a lower form, by over 0.02 J/m², in 0 of 40 bare films that keep their phase. The largest gain was 0.00 J/m², or 0% of their mean surface energy. The records give the forms so found, but a film with no such start may have missed as much."], "members": [{"member": "HfO2", "note": "A film that we count as having left this phase is 0.30 J/m² lower in r²SCAN+rVV10. Any faces with which it leaves its phase are passed over, so its faces needn't be those that it has at other thicknesses.", "r²SCAN+rVV10": 1.978, "r²SCAN": 1.71, "PBEsol": 1.601, "LDA": 1.883, "one-shot HSE06": 1.585}, {"member": "ZrO2", "note": "A film that we count as having left this phase is 0.23 J/m² lower in r²SCAN+rVV10. Any faces with which it leaves its phase are passed over, so its faces needn't be those that it has at other thicknesses.", "r²SCAN+rVV10": 1.857, "r²SCAN": 1.612, "PBEsol": 1.524, "LDA": 1.794, "one-shot HSE06": 1.521}, {"member": "Hf0.5Zr0.5O2", "note": "A film that we count as having left this phase is 0.26 J/m² lower in r²SCAN+rVV10. Any faces with which it leaves its phase are passed over, so its faces needn't be those that it has at other thicknesses.", "r²SCAN+rVV10": 1.903, "r²SCAN": 1.646, "PBEsol": 1.554, "LDA": 1.829, "one-shot HSE06": 1.539}], "agreement": {"margin": 0.02, "all methods": {"on_each_member's_sign": {"agree": 3, "disagree": 0}, "on_each_pair's_order": {"agree": 2, "disagree": 0, "too_close_to_tell": 1}}, "r²SCAN against r²SCAN+rVV10": {"on_each_member's_sign": {"agree": 3, "disagree": 0}, "on_each_pair's_order": {"agree": 3, "disagree": 0}, "mean_difference": -0.257, "mean_absolute_difference_as_percent_of_the_mean_size": 13.4, "mean_absolute_difference_in_changes_between_members_as_percent_of_their_mean_size": 19.0}, "PBEsol against r²SCAN+rVV10": {"on_each_member's_sign": {"agree": 3, "disagree": 0}, "on_each_pair's_order": {"agree": 3, "disagree": 0}, "mean_difference": -0.353, "mean_absolute_difference_as_percent_of_the_mean_size": 18.5, "mean_absolute_difference_in_changes_between_members_as_percent_of_their_mean_size": 36.4}, "LDA against r²SCAN+rVV10": {"on_each_member's_sign": {"agree": 3, "disagree": 0}, "on_each_pair's_order": {"agree": 3, "disagree": 0}, "mean_difference": -0.0773, "mean_absolute_difference_as_percent_of_the_mean_size": 4.0, "mean_absolute_difference_in_changes_between_members_as_percent_of_their_mean_size": 26.4}, "one-shot HSE06 against r²SCAN+rVV10": {"on_each_member's_sign": {"agree": 3, "disagree": 0}, "on_each_pair's_order": {"agree": 2, "disagree": 0, "too_close_to_tell": 1}, "mean_difference": -0.364, "mean_absolute_difference_as_percent_of_the_mean_size": 19.0, "mean_absolute_difference_in_changes_between_members_as_percent_of_their_mean_size": 47.1}}}, {"quantity": "the film's energy over the compound's usual crystal, in meV per cation", "methods_and_checks": ["Single points, in VASP unless another code is named, on r²SCAN+rVV10 structures that the learned potential PET-MAD searched, at 0 K with static nuclei. One-shot HSE06 is HSE06's energy and levels on r²SCAN+rVV10's orbitals, without self-consistency. r²SCAN+rVV10's bare surface energies, as means over Wulff shapes, against 17 measured on oxides, nearly all by calorimetry on powders: 28% off on average (our mark is 25%), and 7 are too large in size; the changes between them are 79% off (mark 50%), and 37 of 49 go the right way. This missed our marks. The measurements disagree too: monoclinic ZrO2 has 3.45 J/m² by its heat of solution (Radha et al., 2009), and 1.93 by that of adsorbing water (Drazin and Castro, 2015). r²SCAN+rVV10's shifts of the outer atoms, against 18 from diffraction on TiO2, Al2O3, MgO and ZnO: 64% off on average (our mark is 40%), and 12 are too large in size; 16 of 18 have the right sign. This missed our marks. A search with twice the effort, from another seed, found a lower form, by over 0.02 J/m², in 0 of 40 bare films that keep their phase. The largest gain was 0.00 J/m², or 0% of their mean surface energy. The records give the forms so found, but a film with no such start may have missed as much."], "members": [{"member": "HfO2", "note": "A film that we count as having left this phase is 0.30 J/m² lower in r²SCAN+rVV10. Any faces with which it leaves its phase are passed over, so its faces needn't be those that it has at other thicknesses.", "r²SCAN+rVV10": 581.6, "r²SCAN": 540.1, "PBEsol": 502.3, "LDA": 546.7, "one-shot HSE06": 519.2}, {"member": "ZrO2", "note": "A film that we count as having left this phase is 0.23 J/m² lower in r²SCAN+rVV10. Any faces with which it leaves its phase are passed over, so its faces needn't be those that it has at other thicknesses.", "r²SCAN+rVV10": 494.6, "r²SCAN": 456.3, "PBEsol": 434.6, "LDA": 473.7, "one-shot HSE06": 451.9}, {"member": "Hf0.5Zr0.5O2", "note": "A film that we count as having left this phase is 0.26 J/m² lower in r²SCAN+rVV10. Any faces with which it leaves its phase are passed over, so its faces needn't be those that it has at other thicknesses.", "r²SCAN+rVV10": 535.1, "r²SCAN": 494.7, "PBEsol": 466.4, "LDA": 507.9, "one-shot HSE06": 481.8}], "agreement": {"margin": 3.0, "all methods": {"on_each_member's_sign": {"agree": 3, "disagree": 0}, "on_each_pair's_order": {"agree": 3, "disagree": 0}}, "r²SCAN against r²SCAN+rVV10": {"on_each_member's_sign": {"agree": 3, "disagree": 0}, "on_each_pair's_order": {"agree": 3, "disagree": 0}, "mean_difference": -40.1, "mean_absolute_difference_as_percent_of_the_mean_size": 7.5, "mean_absolute_difference_in_changes_between_members_as_percent_of_their_mean_size": 3.7}, "PBEsol against r²SCAN+rVV10": {"on_each_member's_sign": {"agree": 3, "disagree": 0}, "on_each_pair's_order": {"agree": 3, "disagree": 0}, "mean_difference": -69.3, "mean_absolute_difference_as_percent_of_the_mean_size": 12.9, "mean_absolute_difference_in_changes_between_members_as_percent_of_their_mean_size": 22.2}, "LDA against r²SCAN+rVV10": {"on_each_member's_sign": {"agree": 3, "disagree": 0}, "on_each_pair's_order": {"agree": 3, "disagree": 0}, "mean_difference": -27.7, "mean_absolute_difference_as_percent_of_the_mean_size": 5.2, "mean_absolute_difference_in_changes_between_members_as_percent_of_their_mean_size": 16.1}, "one-shot HSE06 against r²SCAN+rVV10": {"on_each_member's_sign": {"agree": 3, "disagree": 0}, "on_each_pair's_order": {"agree": 3, "disagree": 0}, "mean_difference": -52.8, "mean_absolute_difference_as_percent_of_the_mean_size": 9.8, "mean_absolute_difference_in_changes_between_members_as_percent_of_their_mean_size": 22.6}}}, {"quantity": "the film's gap, in eV", "methods_and_checks": ["Single points, in VASP unless another code is named, on r²SCAN+rVV10 structures that the learned potential PET-MAD searched, at 0 K with static nuclei. One-shot HSE06 is HSE06's energy and levels on r²SCAN+rVV10's orbitals, without self-consistency. The crystals' ionisation energies in HSE06, one-shot or self-consistent, against 9 from photoemission on oxides and GaN: 7% off on average (our mark is 10%), and 3 are too large in size; the changes between them are 71% off (mark 50%), and 24 of 27 go the right way. This missed our marks. A search with twice the effort, from another seed, found a lower form, by over 0.02 J/m², in 0 of 40 bare films that keep their phase. The largest gain was 0.00 J/m², or 0% of their mean surface energy. The records give the forms so found, but a film with no such start may have missed as much. One-shot gaps are wider than self-consistent ones by 10% in TiO2, 32% in CeO2, and within 5% of them in our other compounds that had both."], "members": [{"member": "HfO2", "note": "A film that we count as having left this phase is 0.30 J/m² lower in r²SCAN+rVV10. Any faces with which it leaves its phase are passed over, so its faces needn't be those that it has at other thicknesses.", "r²SCAN+rVV10": 3.88, "one-shot HSE06": 5.11}, {"member": "ZrO2", "note": "A film that we count as having left this phase is 0.23 J/m² lower in r²SCAN+rVV10. Any faces with which it leaves its phase are passed over, so its faces needn't be those that it has at other thicknesses.", "r²SCAN+rVV10": 3.57, "one-shot HSE06": 4.77}, {"member": "Hf0.5Zr0.5O2", "note": "A film that we count as having left this phase is 0.26 J/m² lower in r²SCAN+rVV10. Any faces with which it leaves its phase are passed over, so its faces needn't be those that it has at other thicknesses.", "r²SCAN+rVV10": 3.69, "one-shot HSE06": 4.92}], "agreement": {"margin": 0.05, "one-shot HSE06 against r²SCAN+rVV10": {"on_each_member's_sign": {"agree": 3, "disagree": 0}, "on_each_pair's_order": {"agree": 3, "disagree": 0}, "mean_difference": 1.22, "mean_absolute_difference_as_percent_of_the_mean_size": 32.9, "mean_absolute_difference_in_changes_between_members_as_percent_of_their_mean_size": 9.7}}}, {"quantity": "the crystal's ionisation energy through the film's faces, as their mean, in eV", "methods_and_checks": ["Single points, in VASP unless another code is named, on r²SCAN+rVV10 structures that the learned potential PET-MAD searched, at 0 K with static nuclei. One-shot HSE06 is HSE06's energy and levels on r²SCAN+rVV10's orbitals, without self-consistency. The crystals' ionisation energies in HSE06, one-shot or self-consistent, against 9 from photoemission on oxides and GaN: 7% off on average (our mark is 10%), and 3 are too large in size; the changes between them are 71% off (mark 50%), and 24 of 27 go the right way. This missed our marks. A search with twice the effort, from another seed, found a lower form, by over 0.02 J/m², in 0 of 40 bare films that keep their phase. The largest gain was 0.00 J/m², or 0% of their mean surface energy. The records give the forms so found, but a film with no such start may have missed as much. One-shot gaps are wider than self-consistent ones by 10% in TiO2, 32% in CeO2, and within 5% of them in our other compounds that had both."], "members": [{"member": "HfO2", "note": "A film that we count as having left this phase is 0.30 J/m² lower in r²SCAN+rVV10. Any faces with which it leaves its phase are passed over, so its faces needn't be those that it has at other thicknesses.", "r²SCAN+rVV10": 7.2, "one-shot HSE06": 7.91}, {"member": "ZrO2", "note": "A film that we count as having left this phase is 0.23 J/m² lower in r²SCAN+rVV10. Any faces with which it leaves its phase are passed over, so its faces needn't be those that it has at other thicknesses.", "r²SCAN+rVV10": 7.0, "one-shot HSE06": 7.72}, {"member": "Hf0.5Zr0.5O2", "note": "A film that we count as having left this phase is 0.26 J/m² lower in r²SCAN+rVV10. Any faces with which it leaves its phase are passed over, so its faces needn't be those that it has at other thicknesses.", "r²SCAN+rVV10": 7.1, "one-shot HSE06": 7.8}], "agreement": {"margin": 0.05, "one-shot HSE06 against r²SCAN+rVV10": {"on_each_member's_sign": {"agree": 3, "disagree": 0}, "on_each_pair's_order": {"agree": 3, "disagree": 0}, "mean_difference": 0.71, "mean_absolute_difference_as_percent_of_the_mean_size": 10.0, "mean_absolute_difference_in_changes_between_members_as_percent_of_their_mean_size": 10.0}}}, {"quantity": "the mean surface stress, in N/m", "methods_and_checks": ["Single points, in VASP unless another code is named, on r²SCAN+rVV10 structures that the learned potential PET-MAD searched, at 0 K with static nuclei. One-shot HSE06 is HSE06's energy and levels on r²SCAN+rVV10's orbitals, without self-consistency. It hasn't been checked against measurements. A search with twice the effort, from another seed, found a lower form, by over 0.02 J/m², in 0 of 40 bare films that keep their phase. The largest gain was 0.00 J/m², or 0% of their mean surface energy. The records give the forms so found, but a film with no such start may have missed as much."], "members": [{"member": "HfO2", "note": "A film that we count as having left this phase is 0.30 J/m² lower in r²SCAN+rVV10. Any faces with which it leaves its phase are passed over, so its faces needn't be those that it has at other thicknesses.", "r²SCAN+rVV10": 5.74}, {"member": "ZrO2", "note": "A film that we count as having left this phase is 0.23 J/m² lower in r²SCAN+rVV10. Any faces with which it leaves its phase are passed over, so its faces needn't be those that it has at other thicknesses.", "r²SCAN+rVV10": 4.94}, {"member": "Hf0.5Zr0.5O2", "note": "A film that we count as having left this phase is 0.26 J/m² lower in r²SCAN+rVV10. Any faces with which it leaves its phase are passed over, so its faces needn't be those that it has at other thicknesses.", "r²SCAN+rVV10": 5.28}]}]}